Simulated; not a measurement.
{"formula": "BiZnO3", "space_group": "P-1", "property": "effective masses", "method": {"name": "r²SCAN without spin–orbit coupling or phonons, as the bare bands' conductivity masses, averaged over each edge's carriers at 300 K", "program": "The DFT code and BoltzTraP2 26.3.1"}, "notes": ["A carrier's mass is the harmonic mean over directions.", "The distance to the next band is the least at one k-point, among the states within 0.1 eV of the edge.", "Coordinates of k are in the reciprocal axes of the conventional cell.", "The remaining notes are on the crystal's structure and ground state.", "The gap of an oxide of Zn, Cd, In or tetravalent Sn in r²SCAN is often half the real one."], "caution": "Some of these results are doubtful; see the notes after them.", "structure": {"cell": {"a": 5.495, "b": 5.685, "c": 7.997, "alpha": 91.88, "beta": 90.45, "gamma": 93.77}, "sites": [["Bi", "2i", 0.0096, 0.4442, 0.2133], ["Bi", "2i", 0.4919, 0.9465, 0.2765], ["Zn", "1a", 0, 0, 0], ["Zn", "1b", 0, 0, 0.5], ["Zn", "1e", 0.5, 0.5, 0], ["Zn", "1h", 0.5, 0.5, 0.5], ["O", "2i", 0.1114, 0.9082, 0.7275], ["O", "2i", 0.1657, 0.6957, 0.0391], ["O", "2i", 0.1938, 0.6559, 0.3975], ["O", "2i", 0.2814, 0.2384, 0.0989], ["O", "2i", 0.3395, 0.4503, 0.7558], ["O", "2i", 0.3434, 0.1665, 0.4741]], "relaxed_in": "r²SCAN", "starting_structure": "a calculated one from the Alexandria database"}, "values": {"electron_mass_mₑ": 1.6, "electron_masses_by_direction_mₑ": {"at 10° from [1−1−1]": 1.0, "at 10° from [1−11]": 1.5, "at 6° from [110]": 4.0}, "electron_density_of_states_mass_mₑ": 2.4, "effective_density_of_conduction_states_at_300_K_per_cm3": 9.6e+19, "conduction_bottom_at": "near k = (−0.38, 0.1, 0.02)", "distance_to_the_next_conduction_band_eV": 0.29, "hole_mass_mₑ": 2.3, "hole_masses_by_direction_mₑ": {"at 18° from [1−10]": 1.6, "at 20° from [110]": 2.2, "at 8° from [10−1]": 4.5}, "hole_density_of_states_mass_mₑ": 3.3, "effective_density_of_valence_states_at_300_K_per_cm3": 1.5e+20, "valence_top_at": "near k = (0.08, 0.05, −0.3)", "distance_to_the_next_valence_band_eV": 0.08}, "ground_state": {"method": "r²SCAN", "program": "dft", "energy_above_hull_meV_per_atom": 70, "magnetic_order": "none"}, "notes_on_the_results": {"notes": ["HSE06 puts the conduction bottom near k = (0.4, −0.07, 0), so the electrons' masses may differ from these.", "HSE06 puts the valence top near k = (0.17, 0.1, −0.27), so the holes' masses may differ from these.", "The gap of these bands, 1.27 eV, is well under HSE06's with spin–orbit coupling, 2.16, so their edges may be other states than the real ones, or have other shapes."], "on_the_method": {"known_error": "These bands' gap is far from HSE06's, which our tests don't cover, and a light band's mass can then be off by a factor of two or more."}}, "run_times": {"this_property": ["r²SCAN single point with band energies, 5 runs (20 atoms, 36 k-points): from 12 s (bands at 110 k-points) to 24 s (bands at 320 k-points) on 16 vCPUs (AMD EPYC), summing to 96 s.", "r²SCAN single point with band energies (20 atoms, 36 k-points, bands at 2 k-points): 20 s on 4 vCPUs (AMD EPYC).", "BoltzTraP2, band interpolation and Boltzmann transport (20 atoms, 6 bands, 614 irreducible k-points): 8 s on 4 vCPUs (AMD EPYC).", "Together these used 27 vCPU-minutes."]}}